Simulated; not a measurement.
{"property": "binding of a point defect to a dislocation", "host": "GaAs", "host_structure": "zinc-blende", "dislocation": "30° Shockley partial", "burgers_vector": "1/6⟨112⟩, 2.31 Å long", "line": "⟨110⟩", "glide_plane": "{111}", "core": "As core", "form": "glide set, with its core atoms paired along the line", "defect": "Ti in place of Ga", "series": ["Substitutes for Ga, and its vacancy, at the 30° Shockley partial (As core) in GaAs, by defect", "Ti in place of Ga at the dislocations of GaAs, by dislocation"], "definition": "The defect's energy in the perfect crystal less that at its best place found at the core, each over the same cell without it, so that a positive value means attraction. The defect is defined by the atoms added and removed, and may take any shape. The main value has the Fermi level at the middle of each method's own gap, and on each side the charge that HSE06 makes stable there, among those found. The cores' own bands keep their filling.", "cell": "A periodic cell of 576 atoms, 16.0 Å long along the line, has two straight dislocations of opposite sign, joined by a ribbon of intrinsic stacking fault. Each lies 19 Å from the nearest other, and the cell was strained to cancel its mean stress, except along the line. The two cores are chemically unlike, and can carry opposite charges, which shifts each one's electrostatic potential. One dislocation takes the defect.", "method": "Plane-wave PAW DFT in our DFT code, at 0 K, with no vibrations or spin–orbit coupling. Every run has a cutoff of 330 eV (the middle of its fade, and below the program's default for many elements), with our DFT code's larger frozen core for As, and Gaussian smearing of 0.01 eV. r²SCAN relaxed the structures, at its own lattice. The values in HSE06 and a dielectric-dependent r²SCAN hybrid (8.6% exact exchange, which is 1/ε∞ in r²SCAN) are single points on those. Each supercell's energy follows our DFT code's search for lower electronic states, magnetic ones included. The reference is a perfect supercell of 576 atoms with the same length along the line. Forces are under 0.02 eV/Å, at the k-point (¼, ¼, ¼). Charged cells have Kumagai and Oba's correction, with r²SCAN's static permittivity (a mean of 13.7), and the two cells are aligned by the potential at the atoms farthest from the cores. A charge counts only where our own test finds its carriers bound to the defect, and not spread through the cell or along a core. A carrier that only a hybrid's own relaxation would trap is missed.", "search": "At the core the learned potential PET-MAD made 67 relaxations, from unlike sites and from random leaps. At each charge of the main search another learned potential relaxed 47 starts. DFT relaxed 32 structures: the lowest of those and some sites picked for their strain or bonding, and at other charges its own lowest and some with a bond opened, and some for their likeness to the crystal's best. The perfect crystal was searched likewise, with 3 in DFT.", "known_errors": "This kind of calculation missed its small check against measurements. In Si, r²SCAN binds neutral O 44% and neutral B 90% more strongly than measured, and neutral Au 53% more weakly, though measurements average over sites. A weaker check of sites, mostly against images of nitride alloys, passed with 9 of 10: in eight cases in GaN, AlN and diamond (four from one experiment) r²SCAN puts the solute on the observed side of the core, as its size alone would, and in GaN it picks the dislocation that gathers more Al, but not the one that gathers more Mg. Binding energies in other hosts, and the charge levels, are unchecked. In 15 repeats, a cell with 1.8 times the atoms changed r²SCAN's binding by 0.025 eV (3%) on average, and by up to 0.08 eV (20%) for a charged dopant in GaAs. In 5, a longer line changed it by 0.016 eV (1%) on average. In 29 random cases, two searches from different seeds, one twice as wide and neither with exchanges of atoms, gave main values within 0.05 eV in 25. For a vacancy and an interstitial in SiC they differed by 0.6 and 0.7 eV (19 and 66%). In 6 cases the energy at some charge differed by over 0.1 eV, so the other charges and the levels are less sure. On 67 bindings in 14 semiconductors, r²SCAN in VASP differed by 0.024 eV (2%) on average, and at most by 0.18 eV (43%), for Cu in InP. That leaves out five in which VASP ended in another spin state, and those in which it gave no value. In 58 tests of r²SCAN, PBEsol and RPBE on small cells, these settings gave forces within 0.5% of those at 600 eV with the default cores.", "doubts": ["A charged defect's binding here includes the electrostatic potential of a charged line, which depends on the distance to the other core, and in a real crystal on its screening."], "charge": {"at_the_core": -2, "in_the_perfect_crystal": 0}, "binding_energy_eV": {"r²SCAN": 0.58, "HSE06": 0.45, "dielectric-dependent r²SCAN hybrid": 0.55}, "agreement": "All find attraction. They span 0.13 eV, or 25% of their mean size.", "by_charge": {"+1": {"r²SCAN at the core": "4 As at 2.45–2.55 Å, 0.0 μB, but not stable while the clean core is neutral, so the core itself may hold these carriers", "r²SCAN in the perfect crystal": "4 As at 2.47–2.48 Å, 0.0 μB"}, "0": {"r²SCAN at the core": "4 As at 2.52–2.54 Å, 1.0 μB", "r²SCAN in the perfect crystal": "4 As at 2.51 Å, 1.0 μB", "binding_eV": {"r²SCAN": 0.47, "HSE06": 0.43}}, "−1": {"r²SCAN at the core": "5 As at 2.36–2.89 Å, 0.0 μB", "r²SCAN in the perfect crystal": "4 As at 2.52 Å, 2.0 μB", "binding_eV": {"r²SCAN": 1.32, "HSE06": 0.94}}, "−2": {"r²SCAN at the core": "5 As at 2.54–2.86 Å, 1.0 μB", "r²SCAN in the perfect crystal": "not calculated"}, "−3": {"r²SCAN at the core": "5 As at 2.53–2.83 Å, 2.0 μB, but not stable while the clean core is neutral, so the core itself may hold these carriers", "r²SCAN in the perfect crystal": "not calculated"}}, "charge_levels": {"about": "Transitions between the charges that count, in eV above the perfect crystal's valence edge, so with no shallow, hydrogen-like ones. HSE06 has only the charges that r²SCAN makes stable in or near its gap, at the core or in the crystal. The core's are given only within the window in which the clean core stays neutral, as judged by the clean array's bands and by opening a bond to trap two carriers.", "r²SCAN": {"crystal's_gap": 0.96, "in_the_perfect_crystal": {"+1/0": 0.37}, "window": [0.1, 0.65], "at_the_core": {"0/−1": 0.13}, "binding_eV_with_the_Fermi_level_at_the_window's_ends": [0.2, 0.98]}, "HSE06": {"crystal's_gap": 1.36, "in_the_perfect_crystal": {"+1/0": 0.29, "0/−1": 1.17}, "window": [0.12, 0.93], "at_the_core": {"0/−1": 0.66, "−1/−2": 0.68}, "binding_eV_with_the_Fermi_level_at_the_window's_ends": [0.26, 0.95]}}, "by_place": {"about": "r²SCAN's binding at each unlike place that it relaxed, with the charge 0 there and in the perfect crystal. It leaves out 2 where the defect didn't hold that charge or the other dislocation changed, which may be lower.", "columns": ["x from the core's middle (Å)", "y", "the clean site's volume (% over the crystal's)", "nearest atoms", "binding (eV)"], "rows": [[-2.2, 0.1, 8.0, "4 As at 2.52–2.54 Å", 0.47], [1.8, 0.1, 8.4, "4 As at 2.52–2.55 Å", 0.44], [0.4, 3.2, 5.7, "4 As at 2.49–2.58 Å", 0.31], [0.3, 3.2, 3.9, "4 As at 2.48–2.58 Å", 0.3], [-3.2, 3.2, 0.3, "4 As at 2.52–2.54 Å", 0.24], [2.1, 0.2, -0.6, "4 As at 2.48–2.54 Å", 0.14], [-8.3, -9.8, 0.0, "4 As at 2.50–2.51 Å", 0.01, "between the dislocations"], [1.0, -6.8, -2.8, "4 As at 2.47–2.50 Å", -0.02]]}, "structures_in_r²SCAN": {"about": "Of the main states. Atoms are given in Å from the guest, with z along the line, and at the core y normal to {111}. The crystal's nearest neighbours are 2.45 Å apart. A Löwdin charge depends on its basis, and suits only a comparison of the two places.", "clean_core": {"period_ang": 8.02, "in_8.02_ang_of_line": {"rings_of_3_4_5_or_7_atoms": {"5": 3}, "atoms_without_their_four_usual_neighbours": {"As bonded to 1 As and 3 Ga": 2}}, "shortest_and_longest_bonds_ang": {"Ga–As": [2.4, 2.56], "As–As": [2.53, 2.53]}, "least_and_greatest_bond_angle_deg": [91, 124]}, "at_the_core": {"ang_from_the_core's_middle": 1.9, "side": "level with its middle", "clean_site's_Voronoi_volume_percent_over_the_crystal's": 8.0, "clean_site's_neighbours": {"As": 4}, "electron's_potential_energy_at_the_clean_site_over_the_far_atoms'_eV": -0.3, "nearest_atoms": "5 As at 2.54–2.86 Å", "ang_off_its_site": 0.66, "host_atoms_that_moved_over_0.3_bonds": 1, "Lowdin_charge_e": 0.91, "moment_added_to_the_cell_muB": 1.0, "guest's_Hirshfeld_moment_muB": 0.86, "charge_correction_eV": 0.21, "atoms": ["Ti 0.00 0.00 0.00", "As -1.74 -0.65 1.72", "As 1.79 -0.88 -1.59", "As -0.02 2.55 0.15", "As -1.56 -0.69 -2.11", "As 1.44 -0.74 2.35", "Ga -0.40 0.08 3.76", "Ga 1.73 -3.26 -0.90", "Ga -1.77 -3.10 1.50", "As -0.60 -3.97 -0.55", "Ga -1.26 3.37 -1.90", "Ga 2.34 3.36 0.39", "Ga 3.96 0.12 -1.26", "Ga -1.25 3.40 2.12", "Ga -0.53 0.13 -4.17", "Ga -3.97 0.18 1.75", "Ga -1.75 -3.11 -2.50"]}, "in_the_perfect_crystal": {"nearest_atoms": "4 As at 2.51 Å", "ang_off_its_site": 0.0, "host_atoms_that_moved_over_0.3_bonds": 0, "Lowdin_charge_e": 0.92, "moment_added_to_the_cell_muB": 1.0, "guest's_Hirshfeld_moment_muB": 0.88, "relaxation_volume_from_the_cell's_pressure_ang3": 5.9, "atoms": ["Ti 0.00 0.00 0.00", "As 1.20 -0.85 -2.04", "As -0.02 2.51 0.00", "As 1.20 -0.85 2.04", "As -2.37 -0.82 0.00", "Ga 0.00 0.00 4.02", "Ga 0.00 0.00 -4.02", "Ga 2.32 3.28 0.00", "Ga -2.32 -3.28 0.00", "Ga -1.17 3.30 -2.01", "Ga -1.17 3.30 2.01", "Ga -3.50 0.00 -2.01", "Ga -3.50 0.00 2.01", "Ga 3.50 -0.01 2.02", "Ga 1.17 -3.30 -2.02", "Ga 3.50 -0.01 -2.02", "Ga 1.17 -3.30 2.02"]}}, "run_times": ["r²SCAN relaxation of the host alone in the dipole's cell, with a search for lower electronic states, in our DFT code (576 atoms): 48 s on one H200.", "a search of a defect's sites and shapes, with the learned potential PET-MAD, 2 runs (576 atoms): 213 to 242 s each on 16 vCPUs (AMD EPYC).", "r²SCAN relaxation of the defect in the dipole's cell, with a search for lower electronic states, in our DFT code, 32 runs (576 atoms): 82 to 538 s each on one H100.", "relaxations with a learned potential, and not DFT, 8 runs (576 atoms): 4 to 12 s each on one shared H100.", "r²SCAN relaxation of the host after the guest has left, in the dipole's cell, with a search for lower electronic states, in our DFT code, 3 runs (576 atoms): 51 to 58 s each on one H100.", "HSE06 single point of the defect in the dipole's cell, with a search for lower electronic states, in our DFT code, 6 runs (576 atoms): 124 to 655 s each on one H100.", "HSE06 single point of the host alone in the dipole's cell, with a search for lower electronic states, in our DFT code (576 atoms): 93 s on one H100.", "r²SCAN relaxation of carriers that the clean core traps, in the dipole's cell, with a search for lower electronic states, in our DFT code (576 atoms): 52 s on one H200.", "r²SCAN relaxation of carriers that the clean core traps, in the dipole's cell, with a search for lower electronic states, in our DFT code (576 atoms): 54 s on one H100.", "HSE06 single point of carriers that the clean core traps, in the dipole's cell, with a search for lower electronic states, in our DFT code (576 atoms): 89 s on one H200.", "dielectric-dependent r²SCAN hybrid single point of the defect in the dipole's cell, with a search for lower electronic states, in our DFT code (576 atoms): 286 s on one H100.", "dielectric-dependent r²SCAN hybrid single point of the host alone in the dipole's cell, with a search for lower electronic states, in our DFT code (576 atoms): 113 s on one H200.", "r²SCAN relaxation of the host alone in the perfect supercell, with a search for lower electronic states, in our DFT code (576 atoms): 41 s on one H100.", "r²SCAN relaxation of the defect in the perfect supercell, with a search for lower electronic states, in our DFT code, 3 runs (576 atoms): 82 to 144 s each on one H100.", "HSE06 single point of the defect in the perfect supercell, with a search for lower electronic states, in our DFT code, 3 runs (576 atoms): 124 to 428 s each on one H100.", "HSE06 single point of the host alone in the perfect supercell, with a search for lower electronic states, in our DFT code (576 atoms): 87 s on one H200.", "dielectric-dependent r²SCAN hybrid single point of the defect in the perfect supercell, with a search for lower electronic states, in our DFT code (576 atoms): 572 s on one H100.", "dielectric-dependent r²SCAN hybrid single point of the host alone in the perfect supercell, with a search for lower electronic states, in our DFT code (576 atoms): 114 s on one H200."]}